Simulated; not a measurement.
{"formula": "MoCrAs4", "space_group": "Cm", "property": "magnetic ground state among collinear orders", "method": {"name": "r²SCAN", "program": "dft", "known_error": "On metals of V to Ni other than oxides and halides in our tests, it told rightly whether a magnet has a net moment or is an antiferromagnet in 82 of 96, made strong magnets' net moments 14% too large on average, and gave moments to 13 of 22 that have no magnetic order. Its competing phases and elements may have used any of our builds. Put on one zero, their energies agreed within 0.13 meV per atom in nine of ten, but about one magnetic run in fifty ended in another state."}, "notes": ["The moments are spins alone, and a site's is that within a sphere whose radius is about 0.4 of its atom's shortest bond.", "A label such as As1 counts that element's sites, in the structure's order.", "r²SCAN puts the magnetic metals Cr, Fe and Co too low in energy beside many of their compounds, so one that has been made can seem unstable, most of all where that element is among its competing phases.", "Plain r²SCAN's moments in the antiferromagnetic metals that we tested were about right where the measured ones are large, but 1 to 2 μB too high where those are about 2 μB or less. Plain r²SCAN also gives moments, small or large, to many metals that have no magnetic order."], "caution": "Some of these results are doubtful; see the notes after them.", "values": {"magnetic_order": "antiferromagnetic", "kind_of_order_is_decided_in_this_method": true, "net_moment_μB_per_formula_unit": 0.0, "site_moments_μB": {"Mo": [0.1, -0.1], "Cr": [2.34, -2.34], "As1": [0.05, -0.05], "As2": [0.05, -0.05], "As3": [0.1, -0.1], "As4": [0.06, -0.06]}, "list_of_orders": [{"order": "the ground state's order (spins opposed in none of the Cr–Cr pairs at 3.39 Å, all at 4.85 Å, none at 6.77 Å and all at 6.81 Å)", "energy_meV_per_magnetic_atom": -33}, {"order": "spins opposed in none of the Cr–Cr pairs at 3.39 Å, half at 4.85 Å, none at 6.77 Å and 3/4 at 6.81 Å", "energy_meV_per_magnetic_atom": -24}, {"order": "spins opposed in none of the Cr–Cr pairs at 3.39 Å, all at 4.85 Å, none at 6.77 Å and 3/4 at 6.81 Å", "energy_meV_per_magnetic_atom": -23}, {"order": "spins opposed in none of the Cr–Cr pairs at 3.39 Å, all at 4.85 Å, none at 6.77 Å and half at 6.81 Å", "energy_meV_per_magnetic_atom": -12.7}, {"order": "parallel spins", "energy_meV_per_magnetic_atom": 0}, {"order": "spins opposed in all of the Cr–Cr pairs at 3.39 Å, half at 4.85 Å, none at 6.77 Å and half at 6.81 Å", "energy_meV_per_magnetic_atom": 42}]}, "structure": {"cell": {"a": 9.057, "b": 3.401, "c": 7.575, "beta": 120.39}, "sites": [["Mo", "2a", 0, 0, 0], ["Cr", "2a", 0.3168, 0, 0.4031], ["As", "2a", 0.298, 0, 0.7254], ["As", "2a", 0.5603, 0, 0.297], ["As", "2a", 0.7526, 0, 0.0982], ["As", "2a", 1.0057, 0, 0.6593]], "relaxed_in": "r²SCAN", "starting_structure": "a calculated one from the Open Quantum Materials Database"}, "ground_state": {"method": "r²SCAN", "program": "dft", "energy_above_hull_meV_per_atom": 74}, "notes_on_the_results": {"notes": ["By their coarse meshes of k-points, the list's energies can be several meV off.", "Spins are parallel out to 3.40 Å, and opposed in all of the Cr–Cr pairs at 4.84 Å and in 2/3 at 6.79 Å. The spins form alternating (100) layers, 3.9 Å apart.", "This is the lowest state found from ten collinear starts. The list's distances and energies, per Cr, are from rougher runs with fewer k-points, on the structure relaxed from parallel spins. With the two compared states relaxed and with the full k-points, this state lies 36 meV per Cr below parallel spins. The list leaves out further states, from −12.7 up."]}}